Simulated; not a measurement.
{"material": "ZrO2 with Sn on 25% of the cation sites, stress-free", "series": ["Fluorite oxides with 8 Sn on cation sites, in a cell of 32 formula units, stress-free: the host changes", "ZrO2 with 8 X on cation sites, in a cell of 32 formula units, stress-free: the element X changes", "ZrO2 with n Sn on cation sites, in a cell of 32 formula units, stress-free: the number n changes"], "method": "Plane-wave PAW DFT in our DFT code, with static nuclei, in a neutral periodic cell of 32 formula units, Zr24Sn8O64. Structures were searched with the learned potential PET-MAD, which also proposed the steps, and relaxed on r²SCAN+rVV10's forces at the k-point (¼, ¼, ¼). Values in r²SCAN, PBEsol and LDA are each relaxed again in that functional, on its own lattice, and HSE06's are single points on the r²SCAN+rVV10 structures. Energies, gaps and charges are taken on four k-points that include Γ, after a search for lower electronic states, which also tries spin in the main method, and in the others if the gap is narrow. A gap is between the last filled and the first empty level there, a defect's included. The smooth cutoff is centred at 570 eV, or 510 eV in HSE06. The cell's edges are free and its angles held, but for the monoclinic phase's own. The polar phase's long axis is a, its polar and spacer layers alternate along b, and its polar axis is c. Space groups are those of the pure oxides. Each phase was tested for a plateau by relaxing its atoms further, towards 0.001 eV/Å, and then its cell if they moved, and any fall of over 0.5 meV per formula unit was kept. The cations are in one fixed quasi-random arrangement. Coordinations are Hoppe's effective ones, with their weighted bond lengths. The search for the tetragonal phase leans against forms in which Hf and Zr lose their eighth bond, and of two searches for a sevenfold phase, one that keeps it whole is preferred to one that half collapses. Two cells' levels are lined up by the mean electrostatic potential at their O atoms. There is no vibrational, surface or interface energy.", "known_errors": ["The checks against measurements give mean differences, for r²SCAN+rVV10 unless another method is named. Our marks were set beforehand. A value's is in brackets, and changes between compositions or stresses have to be within 50% of their size, with 80% going the right way.", "The polar phase's lattice constants, against measured ones of HfO2 with Ce, Y or Zr and of ZrO2: 0.6% off on 16 values (mark 1%). This met our marks.", "The HSE06 gap, against a film of Hf0.5Zr0.5O2: 6% too high on 1 value (mark 10%). This met our marks.", "The tetragonal phase's energy over the monoclinic's at 0 K, against the heats of that change in hot HfO2 and ZrO2: 28% too high on 2 values (mark 30%); the change is 98% off. This missed our marks.", "Whether the dopants with which one lab found a high remanent polarisation (Y, La, Sr, Ba, Nd, Sm and Er) favour polar over monoclinic HfO2, at 6.25%, more than those with a low one (Al, Ga, In, Mg, Co and Ni): 42 of 42 pairs go the right way. This met our marks. The order within either group wasn't tested.", "Which way HfO2's phases move with more Y, Sr, Ba, Mg or Ce, against experiment: 5 of 6 go the right way. This met our marks. The wrong one is Mg's.", "Other dopants weren't checked, nor the effects of vacancies or strain.", "VASP's r²SCAN+rVV10 differs by 6% on 23 energies (of 36 meV per formula unit on average).", "In undoped crystals, on 33 energies (of 47 meV per formula unit on average), the differences from the RPA are 6% for r²SCAN+rVV10, 33% for r²SCAN, 13% for PBEsol, 35% for LDA and 50% for HSE06.", "A doped cell's stress-free phases are searched twice, the second time harder. So a lower form may remain.", "Another quasi-random arrangement of the dopants changed 84 energies between phases by 24% on average, and 28 meV per formula unit at most."], "doubts": ["Some of these results are doubtful; see the notes after them."], "lowest_of_these": {"r²SCAN+rVV10": "monoclinic", "r²SCAN": "monoclinic", "PBEsol": "monoclinic", "HSE06": "monoclinic"}, "r²SCAN+rVV10_over_the_polar_phase_in_two_other_quasi_random_arrangements_searched_once_meV_per_formula_unit": [{"monoclinic": -24.1, "antipolar": -5.2, "tetragonal": 16.5, "Pbcn": 10.1}, {"monoclinic": -15.2, "antipolar": 0.7, "tetragonal": 14.3, "Pbcn": 13.4}], "phases": {"polar orthorhombic (Pca2₁)": {"search": "PET-MAD relaxed 51 starts, of which 51 kept this phase, and r²SCAN+rVV10 refined 2.", "r²SCAN+rVV10": {"a_b_c_A": [5.336, 5.039, 5.098], "volume_per_cation_site_A3": 34.26, "by_element": {"Sn": {"coordination": 6.0, "bond_A": 2.088, "bader_charge_e": 2.59}, "Zr": {"coordination": 6.4, "bond_A": 2.136, "bader_charge_e": 2.69}, "O": {"coordination": 3.2, "bond_A": 2.124, "bader_charge_e": -1.33}}, "mean_anion_shifts_from_fluorite_A": {"tetragonal_along_a": 0.397, "polar_along_c": 0.217, "antipolar_along_c": 0.275}, "rms_shift_from_the_pure_phase_A": 0.13}, "r²SCAN": {"a_b_c_A": [5.408, 5.044, 5.123]}, "PBEsol": {"a_b_c_A": [5.31, 5.038, 5.089]}, "gap_eV": {"r²SCAN+rVV10": 3.95, "r²SCAN": 4.06, "PBEsol": 3.2, "HSE06": 5.01}}, "monoclinic (P2₁/c)": {"search": "PET-MAD relaxed 51 starts, of which 51 kept this phase, and r²SCAN+rVV10 refined 2.", "r²SCAN+rVV10": {"a_b_c_A": [5.402, 5.147, 5.117], "angles_deg": [90.0, 90.0, 97.5], "volume_per_cation_site_A3": 35.27, "by_element": {"Sn": {"coordination": 6.0, "bond_A": 2.08, "bader_charge_e": 2.6}, "Zr": {"coordination": 6.4, "bond_A": 2.13, "bader_charge_e": 2.69}, "O": {"coordination": 3.2, "bond_A": 2.121, "bader_charge_e": -1.33}}}, "r²SCAN": {"a_b_c_A": [5.424, 5.161, 5.123], "angles_deg": [90.0, 90.0, 97.4]}, "PBEsol": {"a_b_c_A": [5.373, 5.142, 5.141], "angles_deg": [90.0, 90.0, 98.2]}, "gap_eV": {"r²SCAN+rVV10": 3.95, "r²SCAN": 3.95, "PBEsol": 3.17, "HSE06": 5.0}, "last_filled_and_first_empty_levels'_shifts_from_the_polar_phase_eV": {"HSE06": [0.02, 0.01]}}, "antipolar orthorhombic (Pbca)": {"search": "PET-MAD relaxed 51 starts, of which 51 kept this phase, and r²SCAN+rVV10 refined 2.", "r²SCAN+rVV10": {"a_b_c_A": [5.239, 5.023, 5.077], "volume_per_cation_site_A3": 33.4, "by_element": {"Sn": {"coordination": 6.9, "bond_A": 2.132, "bader_charge_e": 2.6}, "Zr": {"coordination": 6.8, "bond_A": 2.149, "bader_charge_e": 2.69}, "O": {"coordination": 3.5, "bond_A": 2.143, "bader_charge_e": -1.33}}}, "r²SCAN": {"a_b_c_A": [5.249, 5.037, 5.091]}, "PBEsol": {"a_b_c_A": [5.237, 5.022, 5.074]}, "gap_eV": {"r²SCAN+rVV10": 3.84, "r²SCAN": 3.79, "PBEsol": 3.13, "HSE06": 4.89}, "last_filled_and_first_empty_levels'_shifts_from_the_polar_phase_eV": {"HSE06": [-0.07, -0.19]}}, "tetragonal (P4₂/nmc)": {"search": "PET-MAD relaxed 51 starts, of which 50 kept this phase, and r²SCAN+rVV10 refined 3.", "r²SCAN+rVV10": {"a_b_c_A": [5.289, 5.074, 5.097], "volume_per_cation_site_A3": 34.2, "by_element": {"Sn": {"coordination": 5.7, "bond_A": 2.059, "bader_charge_e": 2.59}, "Zr": {"coordination": 6.3, "bond_A": 2.139, "bader_charge_e": 2.7}, "O": {"coordination": 3.1, "bond_A": 2.119, "bader_charge_e": -1.33}}, "rms_shift_from_the_pure_phase_A": 0.25, "share_of_Hf_and_Zr_with_eight_bonds_of_those_that_vacancies_allow": 0.62}, "r²SCAN": {"a_b_c_A": [5.327, 5.081, 5.111]}, "PBEsol": {"a_b_c_A": [5.273, 5.072, 5.091]}, "gap_eV": {"r²SCAN+rVV10": 4.02, "r²SCAN": 4.03, "PBEsol": 3.34, "HSE06": 5.11}, "last_filled_and_first_empty_levels'_shifts_from_the_polar_phase_eV": {"HSE06": [-0.02, 0.08]}}, "non-polar orthorhombic (Pbcn)": {"search": "PET-MAD relaxed 51 starts, of which 51 kept this phase, and r²SCAN+rVV10 refined 2.", "r²SCAN+rVV10": {"a_b_c_A": [5.667, 4.956, 5.199], "volume_per_cation_site_A3": 36.51, "by_element": {"Sn": {"coordination": 5.9, "bond_A": 2.069, "bader_charge_e": 2.61}, "Zr": {"coordination": 5.8, "bond_A": 2.095, "bader_charge_e": 2.7}, "O": {"coordination": 2.9, "bond_A": 2.088, "bader_charge_e": -1.34}}}, "r²SCAN": {"a_b_c_A": [5.716, 4.946, 5.224]}, "PBEsol": {"a_b_c_A": [5.674, 4.952, 5.195]}, "gap_eV": {"r²SCAN+rVV10": 4.43, "r²SCAN": 4.41, "PBEsol": 3.69, "HSE06": 5.51}, "last_filled_and_first_empty_levels'_shifts_from_the_polar_phase_eV": {"HSE06": [-0.27, 0.22]}}}, "r²SCAN+rVV10_structure_of_the_polar_phase": {"cell_A": [[10.671, 0.0, 0.0], [0.0, 10.077, 0.0], [0.0, 0.0, 10.195]], "fractional_positions": {"Sn": "0.0225 0.0061 0.0039; 0.2261 0.5046 0.2577; 0.4798 0.2535 0.2601; 0.5292 0.5050 0.5075; 0.4757 0.7462 0.7515; 0.7273 0.5034 0.2515; 0.7282 0.5058 0.7553; 0.7757 0.7466 0.0029", "Zr": "0.0145 0.0096 0.4967; 0.9850 0.2430 0.2490; 0.9820 0.2421 0.7497; 0.0177 0.5064 0.9971; 0.0110 0.5049 0.5012; 0.9884 0.7423 0.2474; 0.9881 0.7453 0.7451; 0.2392 0.0107 0.2508; 0.2339 0.0078 0.7491; 0.2675 0.2451 0.0006; 0.2639 0.2433 0.5040; 0.2339 0.5057 0.7469; 0.2654 0.7417 0.9982; 0.2640 0.7416 0.4942; 0.5153 0.0079 0.0032; 0.5156 0.0057 0.4970; 0.4840 0.2366 0.7503; 0.5133 0.5082 0.9942; 0.4839 0.7434 0.2455; 0.7357 0.0086 0.2457; 0.7348 0.0021 0.7513; 0.7649 0.2426 0.9978; 0.7650 0.2398 0.4999; 0.7687 0.7446 0.4946", "O": "0.1428 0.1415 0.1249; 0.1127 0.1440 0.3746; 0.1368 0.1437 0.6259; 0.1076 0.1400 0.8760; 0.0706 0.4071 0.1754; 0.1808 0.4064 0.4291; 0.0685 0.4070 0.6758; 0.1840 0.4070 0.9237; 0.1479 0.6389 0.1271; 0.1061 0.6400 0.3766; 0.1447 0.6413 0.6242; 0.1094 0.6421 0.8745; 0.0725 0.9061 0.1732; 0.1815 0.9081 0.4214; 0.0706 0.9082 0.6692; 0.1785 0.9052 0.9217; 0.3961 0.1209 0.1286; 0.3635 0.1153 0.3765; 0.3867 0.1038 0.6257; 0.3584 0.1084 0.8774; 0.3212 0.3530 0.1765; 0.4309 0.3519 0.4316; 0.3189 0.3413 0.6771; 0.4318 0.3428 0.9235; 0.4002 0.6213 0.1105; 0.3500 0.6168 0.3570; 0.3995 0.6114 0.6121; 0.3583 0.6103 0.8662; 0.3221 0.8538 0.1658; 0.4284 0.8457 0.4197; 0.3167 0.8413 0.6736; 0.4288 0.8476 0.9206; 0.6475 0.1364 0.1183; 0.6095 0.1458 0.3686; 0.6377 0.1354 0.6226; 0.6082 0.1369 0.8732; 0.5707 0.4048 0.1728; 0.6816 0.4032 0.4236; 0.5701 0.3997 0.6774; 0.6817 0.4068 0.9246; 0.6504 0.6369 0.1140; 0.6062 0.6376 0.3684; 0.6568 0.6259 0.6117; 0.6011 0.6367 0.8577; 0.5702 0.9065 0.1742; 0.6803 0.9091 0.4220; 0.5702 0.8966 0.6689; 0.6797 0.9007 0.9253; 0.8950 0.1095 0.1173; 0.8620 0.1081 0.3708; 0.8878 0.1112 0.6208; 0.8544 0.1156 0.8673; 0.8224 0.3478 0.1743; 0.9308 0.3403 0.4245; 0.8206 0.3518 0.6714; 0.9324 0.3458 0.9234; 0.9009 0.6202 0.1108; 0.8569 0.6058 0.3619; 0.9011 0.6216 0.6129; 0.8550 0.6144 0.8637; 0.8209 0.8452 0.1755; 0.9327 0.8442 0.4203; 0.8217 0.8468 0.6682; 0.9295 0.8521 0.9204"}}, "notes_on_the_results": {"doubts": ["The cell that is listed as tetragonal is so only on average. It has distorted with the cell's own period, and only 62% of the Hf and Zr that could have eight bonds keep them. An undistorted tetragonal phase would lie higher.", "In LDA, the Pbcn phase relaxed to a structure nearer to the tetragonal phase. It ended 0.20 Å rms from the pure tetragonal phase, with 0 atoms over 0.7 Å from its sites, and 10% of the way to the antipolar phase."]}, "run_times": ["one phase's search with PET-MAD, and its r²SCAN+rVV10 relaxations in our DFT code, 20 runs (96 atoms): 125 to 746 s each on 8 vCPUs (AMD EPYC, Intel Xeon).", "tighter r²SCAN+rVV10 relaxations of the phases in our DFT code, 15 runs (96 atoms): 40 to 193 s each on 8 vCPUs (AMD EPYC, AMD EPYC 9755, Intel Xeon).", "r²SCAN+rVV10 single points in our DFT code, with a search for lower electronic states and Bader charges (96 atoms): 648 s on 16 vCPUs (AMD EPYC).", "the phases, bands and saddle relaxed again in r²SCAN, in our DFT code, with steps from PET-MAD (96 atoms): 2,095 s on 8 vCPUs (Intel Xeon).", "tighter r²SCAN relaxations of the phases in our DFT code (96 atoms): 700 s on 8 vCPUs (Intel Xeon).", "r²SCAN single points in our DFT code, with a search for lower electronic states (96 atoms): 3,307 s on 8 vCPUs (Intel Xeon).", "the phases, bands and saddle relaxed again in PBEsol, in our DFT code, with steps from PET-MAD (96 atoms): 1,350 s on 8 vCPUs (Intel Xeon).", "tighter PBEsol relaxations of the phases in our DFT code (96 atoms): 249 s on 8 vCPUs (AMD EPYC).", "PBEsol single points in our DFT code, with a search for lower electronic states (96 atoms): 773 s on 8 vCPUs (Intel Xeon).", "the phases, bands and saddle relaxed again in LDA, in our DFT code, with steps from PET-MAD (96 atoms): 1,867 s on 8 vCPUs (AMD EPYC).", "tighter LDA relaxations of the phases in our DFT code (96 atoms): 709 s on 8 vCPUs (Intel Xeon).", "LDA single points in our DFT code, with a search for lower electronic states (96 atoms): 399 s on 8 vCPUs (Intel Xeon).", "HSE06 single points in our DFT code, with a search for lower electronic states (96 atoms): 5,253 s on 16 vCPUs (Intel Xeon).", "r²SCAN+rVV10 single points in our DFT code, with a search for lower electronic states, 2 runs (96 atoms): 145 to 433 s each on 16 vCPUs (AMD EPYC, Intel Xeon).", "HSE06 single points in our DFT code, with a search for lower electronic states (96 atoms): 76 s on one H100."]}